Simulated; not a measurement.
{"formula": "Sr2RhSbO6", "space_group": "P2_1/c", "property": "electric field gradients and quadrupole couplings", "method": {"name": "r²SCAN", "program": "dft", "known_error": "In our tests on 74 crystals, 83 quadrupole couplings of various elements lay typically 10% from the measured ones, and within 25% four times in five, though small ones can be far off."}, "notes": ["The gradients are for atoms at rest. Vzz is the tensor's principal value of largest size. A coupling is the size of eQVzz/h, for the isotope's tabulated quadrupole moment Q (Stone, IAEA, INDC(NDS)-0833, 2021). A site's number counts its element's sites in the structure's order.", "Spin–orbit coupling is left out, which can move the gradients at and beside Sb. In our tests it moved some heavy elements' by next to nothing, and Bi's in Bi₂Se₃ by over half."], "caution": "Some of these results are doubtful; see the notes after them.", "values": {"sites": {"Sr": {"Vzz_1e21_V_per_m2": -4.9, "asymmetry": 0.63, "isotope": "87Sr", "quadrupole_coupling_size_MHz": 36.2, "highest_NQR_line_MHz": 5.83}, "Rh": {"Vzz_1e21_V_per_m2": -1.03, "asymmetry": 0.39}, "Sb": {"Vzz_1e21_V_per_m2": -0.65, "asymmetry": 0.96, "Vzz_axis": "at 38° to its shortest bond (to O)", "isotope": "121Sb", "quadrupole_coupling_size_MHz": 8.54, "highest_NQR_line_MHz": 2.27}, "O1": {"Vzz_1e21_V_per_m2": 13.2, "asymmetry": 0.11, "isotope": "17O", "quadrupole_coupling_size_MHz": 8.15, "highest_NQR_line_MHz": 2.44}, "O2": {"Vzz_1e21_V_per_m2": 13.2, "asymmetry": 0.12, "isotope": "17O", "quadrupole_coupling_size_MHz": 8.16, "highest_NQR_line_MHz": 2.44}, "O3": {"Vzz_1e21_V_per_m2": 13.2, "asymmetry": 0.14, "isotope": "17O", "quadrupole_coupling_size_MHz": 8.17, "highest_NQR_line_MHz": 2.44}}}, "structure": {"cell": {"a": 5.649, "b": 5.61, "c": 9.743, "beta": 125.35}, "sites": [["Sr", "4e", 0.2438, 0.0292, 0.7491], ["Rh", "2a", 0, 0, 0], ["Sb", "2d", 0.5, 0, 0.5], ["O", "4e", 0.1867, 0.2125, 0.464], ["O", "4e", 0.253, 0.7211, 0.464], ["O", "4e", 0.3238, 0.0086, 0.255]], "relaxed_in": "r²SCAN", "starting_structure": "a calculated one from the Alexandria database"}, "ground_state": {"method": "r²SCAN", "program": "dft", "energy_above_hull_meV_per_atom": 19, "magnetic_order": "none"}, "notes_on_the_results": {"notes": ["By Löwdin's projections, Sb's p orbital along the axis of Vzz holds 0.60 electrons, and the two across it 0.59 each on average. These counts move charge from anions to cations, so they compare only between sites with like neighbours, and to about 0.03 electron. In our tests an imbalance of under 0.2 electron followed the gradient poorly.", "Where the asymmetry is near 1, Vzz's sign and axis say little.", "The remaining notes are on the crystal's structure and ground state.", "In our tests on compounds of Rh, Ir, Pd, Pt or Au with oxygen or a halogen, so narrow a gap in r²SCAN was typically 45 to 65% narrower than HSE06's, which may itself be too wide."]}, "run_times": {"this_property": ["r²SCAN single point with electric field gradients (20 atoms, 150 k-points): 12 s on 16 vCPUs (AMD EPYC).", "r²SCAN single point (20 atoms, 150 k-points): 13 s on 16 vCPUs (AMD EPYC).", "Together these used 6.7 vCPU-minutes."]}}